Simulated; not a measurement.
{"formula": "BaSnO3", "space_group": "Pm-3m", "property": "Seebeck coefficient against doping and temperature", "of": {"carriers": "electrons"}, "method": {"name": "Boltzmann equation at a constant relaxation time, on HSE06's bands with spin–orbit coupling, as our own script fitted them to its levels and r²SCAN's", "program": "The DFT code and BoltzTraP2 26.3.1", "known_error": "In our only tests with gaps over 1 eV in r²SCAN, on three oxides and TiCoSb, whose gaps reach 2.2 eV, it fell short of all 14 measured coefficients, typically by a third."}, "notes": ["BoltzTraP2 interpolated the bands from 131 k-points that symmetry leaves distinct, and misses further points near the edges by about 1 meV.", "Each mass is that of one parabolic band with as many electrons and the same conductivity or Seebeck coefficient.", "While one sign of carrier conducts, the coefficient depends on how the relaxation time changes with energy, and not on its length. The second set of values has scattering in proportion to the density of states, which in doped crystals missed measurements by more, nearly always falling short, and sometimes had the wrong sign.", "The highest power factor is sought among the dopings of 10¹⁷ to 10²¹ per cm³ that give the coefficient the carriers' own sign, and leave the Fermi level within 0.5 eV of the gap.", "Doping only moves the Fermi level in the static crystal's bands, which is crude at 10²¹ per cm³. Phonon drag and polarons are left out, and whether the crystal can be so doped or so heated isn't calculated.", "The remaining notes are on the crystal's structure and ground state.", "The gap of an oxide of Zn, Cd, In or tetravalent Sn in r²SCAN is often half the real one."], "caution": "Some of these results are doubtful; see the notes after them.", "structure": {"cell": {"a": 4.131}, "sites": [["Ba", "1a", 0, 0, 0], ["Sn", "1b", 0.5, 0.5, 0.5], ["O", "3c", 0, 0.5, 0.5]], "relaxed_in": "r²SCAN", "starting_structure": "a measured one from the Crystallography Open Database"}, "values": {"net_doping_per_cm3": [1e+18, 1e+19, 1e+20, 1e+21], "seebeck_coefficient_microvolt_per_K": {"300 K": [-291, -118, -30, null], "600 K": [-380, -192, -59, null], "900 K": [-433, -241, -87, null]}, "seebeck_coefficient_with_scattering_by_density_of_states_microvolt_per_K": {"300 K": [-243, -84, -16, null], "600 K": [-331, -148, -34, null], "900 K": [-383, -193, -52, null]}, "conductivity_over_relaxation_time_1e18_per_ohm_m_s": {"300 K": [0.14, 1.3, 12, null], "600 K": [0.13, 1.3, 12, null], "900 K": [0.13, 1.3, 12, null]}, "fermi_level_above_the_conduction_band_bottom_eV": {"300 K": [-0.02, 0.07, 0.36, null], "600 K": [-0.1, 0.05, 0.35, null], "900 K": [-0.19, 0.0, 0.34, null]}, "conductivity_mass_in_electron_masses": {"300 K": [0.21, 0.21, 0.24, null], "600 K": [0.21, 0.22, 0.24, null], "900 K": [0.22, 0.22, 0.24, null]}, "seebeck_mass_in_electron_masses": {"300 K": [0.2, 0.21, 0.22, null], "600 K": [0.21, 0.21, 0.22, null], "900 K": [0.21, 0.21, 0.22, null]}, "highest_power_factor_over_relaxation_time_1e10_W_per_m_K2_s": {"300 K": 1.9, "600 K": 5.2, "900 K": 9.4}, "doping_at_that_power_factor_per_cm3": {"300 K": 8e+18, "600 K": 2e+19, "900 K": 4e+19}, "seebeck_coefficient_at_that_power_factor_microvolt_per_K": {"300 K": -135, "600 K": -130, "900 K": -134}, "gap_of_these_bands_eV": 2.51}, "ground_state": {"method": "r²SCAN", "program": "dft", "energy_above_hull_meV_per_atom": 0, "magnetic_order": "none"}, "notes_on_the_results": {"notes": ["The bands are r²SCAN's, corrected by a fit to HSE06's own levels at 58 k-points. Near the edges the fit misses a point that is left out of it by about 4 meV, on average.", "The bands have a gap of 2.51 eV, against a gap of 1.57 eV in r²SCAN with spin–orbit coupling.", "Within 0.3 eV of their bottom, the conduction bands have minima at Γ (one valley).", "A null Seebeck coefficient at one doping is where the Fermi level would lie over 0.5 eV beyond the gap, which wasn't calculated."]}, "run_times": {"this_property": ["r²SCAN+SOC single point with band energies, 4 runs (5 atoms, 128 k-points): from 7 s (bands at 8 k-points) to 13 s (bands at 35 k-points) on 4 vCPUs (AMD EPYC), summing to 37 s.", "r²SCAN+SOC single point with band energies (5 atoms, 128 k-points, bands at 113 k-points): 11 s on 16 vCPUs (AMD EPYC).", "Gaussian-process model of a hybrid's correction to the bands, 3 runs: 1 s each on 4 vCPUs (AMD EPYC), summing to 3 s.", "HSE06+SOC single point with band energies, 2 runs (5 atoms, 5×5×5 k-mesh, light settings): 3.8 min (bands at 20 k-points) and 4.6 min (bands at 28 k-points) on 16 vCPUs (AMD EPYC).", "BoltzTraP2, band interpolation and Boltzmann transport (5 atoms, 7 bands, 131 irreducible k-points): 7 s on 4 vCPUs (AMD EPYC).", "BoltzTraP2, band interpolation and search for valleys (5 atoms, 7 bands, 131 irreducible k-points): 3 s on 4 vCPUs (AMD EPYC).", "Together these used 2.3 vCPU-hours."]}}